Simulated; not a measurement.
{"formula": "Ba4Sr3Au", "space_group": "P4/mmm", "property": "relaxed structure and formation energy", "method": {"name": "r²SCAN", "program": "dft", "known_error": "On alloys and other crystals with few anions or none in our tests, it missed measured formation enthalpies by 0.05 eV per atom and volumes by 1.5% on average. Its competing phases and elements may have used any of our builds. Put on one zero, their energies agreed within 0.13 meV per atom in nine of ten, but about one magnetic run in fifty ended in another state."}, "notes": ["A learned potential took the relaxation's first steps, and DFT finished it. No distortion of lower symmetry was looked for, except any that an order of spins or orbitals brings, so the crystal may be unstable against one.", "The values with spin–orbit coupling rest on a further run, with no atom moved and the spins started along c. All the others leave it out.", "The hull is built from a list of measured and predicted phases of these elements, in the same method. Most of those were relaxed by a learned potential and then loosely by DFT, which in a few left the potential's cell as it was.", "In our tests the cohesive energies of 22 transition metals missed by 0.4 eV per atom on average, and a compound carries its elements' errors in proportion.", "The states at the Fermi level are averaged over about 0.1 eV.", "A label such as Ba1 counts that element's sites, in the structure's order.", "The formation energy is relative to bcc Ba, fcc Sr (ferromagnetic in r²SCAN, unlike the real metal; the moments lower that metal by about 8 meV per Sr atom) and fcc Au.", "Our list of phases has no other structure of this formula, so none was compared.", "r²SCAN can give a metal moments that are too large, or that the real one lacks, and can choose the wrong order."], "caution": "Some of these results are doubtful; see the notes after them.", "structure": {"cell": {"a": 4.15, "c": 24.647}, "sites": [["Ba", "2g", 0, 0, 0.1403], ["Ba", "2g", 0, 0, 0.4245], ["Sr", "1c", 0.5, 0.5, 0], ["Sr", "2h", 0.5, 0.5, 0.2795], ["Au", "1d", 0.5, 0.5, 0.5]], "relaxed_in": "r²SCAN", "before_relaxation": {"source": "a calculated one from the Alexandria database", "space_group": "P4/mmm", "cell": {"a": 4.198, "c": 23.595}, "sites": [["Ba", "2g", 0, 0, 0.139], ["Ba", "2g", 0, 0, 0.4203], ["Sr", "1c", 0.5, 0.5, 0], ["Sr", "2h", 0.5, 0.5, 0.2774], ["Au", "1d", 0.5, 0.5, 0.5]]}}, "values": {"formation_energy_eV_per_atom": -0.201, "energy_above_hull_meV_per_atom": 36, "cohesive_energy_eV_per_atom": 2.32, "band_gap_eV": 0.0, "states_at_fermi_level_per_eV_per_atom": 0.78, "unenhanced_sommerfeld_coefficient_mJ_per_K2_per_mol_of_atoms": 1.85, "density_g_per_cm3": 3.95, "volume_Å3_per_atom": 53.06, "magnetic_order": "ferromagnetic", "kind_of_order_is_decided_in_this_method": false, "net_moment_μB_per_formula_unit": 0.58, "formation_energy_with_spin_orbit_eV_per_atom": -0.199, "band_gap_with_spin_orbit_eV": 0.0, "states_at_fermi_level_with_spin_orbit_per_eV_per_atom": 0.81, "dimensions_of_bonding": 3, "is_polar": false, "nearest_neighbours_Å": {"Ba–Au": 3.47, "Ba–Ba": 3.72, "Sr–Sr": 4.15}, "neighbours": {"Ba1": "4 Ba at 4.15 Å and 8 Sr (4 at 4.51 and 4 at 4.53 Å) [cuboctahedron]", "Ba2": "4 Au at 3.47 Å, 5 Ba (1 at 3.72 and 4 at 4.15 Å) and 4 Sr at 4.62 Å", "Sr1": "4 Sr at 4.15 Å and 8 Ba at 4.53 Å [cuboctahedron]", "Sr2": "4 Sr at 4.15 Å and 8 Ba (4 at 4.51 and 4 at 4.62 Å) [cuboctahedron]", "Au": "8 Ba at 3.47 Å [cube]"}, "lowest_mixture_of_other_formulas": [{"formula": "Ba13Sr2", "space_group": "P-1", "share_of_atoms": 0.577, "formation_energy_eV_per_atom": -0.022, "structure_is_from": "Alexandria"}, {"formula": "Sr7Au3", "space_group": "P6_3mc", "share_of_atoms": 0.288, "formation_energy_eV_per_atom": -0.537, "structure_is_from": "the Materials Project"}, {"formula": "Sr5Au2", "space_group": "C2/c", "share_of_atoms": 0.135, "formation_energy_eV_per_atom": -0.513, "structure_is_by_analogy": true}], "energy_above_that_mixture_meV_per_atom": 36}, "notes_on_the_results": {"notes": ["The magnetic order is undecided, since a rougher run with opposed spins, which are slight within the atomic spheres, ended near or below parallel spins and wasn't followed up."]}, "run_times": {"relaxation_and_ground_state": ["The learned potential PET-MAD, first guess at the structure, which DFT may not use (8 atoms): 14 s on 4 vCPUs (AMD EPYC).", "r²SCAN single point, 10 runs: from 6 s (8 atoms, 72 k-points, light settings) to 2.4 min (16 atoms, 36 k-points, spin-polarised, light settings) on 4 vCPUs (AMD EPYC), summing to 9.9 min.", "r²SCAN single point, 3 runs (16 atoms, spin-polarised, light settings): from 26 s (72 k-points) to 75 s (50 k-points) on 16 vCPUs (AMD EPYC), summing to 2.2 min.", "r²SCAN relaxation, 3 runs (8 atoms): from 22 s (200 k-points, 4 steps) to 38 s (200 k-points, spin-polarised, 4 steps) on 16 vCPUs (AMD EPYC), summing to 91 s.", "r²SCAN relaxation (8 atoms, 98 k-points, 5 steps): 35 s on 4 vCPUs (AMD EPYC).", "r²SCAN single point with band energies (8 atoms, 200 k-points, bands at 75 k-points, spin-polarised): 33 s on 16 vCPUs (AMD EPYC).", "r²SCAN single point with density of states (8 atoms, 50 k-points, 400-point k-mesh for the density of states, spin-polarised): 18 s on 16 vCPUs (AMD EPYC).", "r²SCAN+SOC single point with density of states (8 atoms, 50 k-points, 400-point k-mesh for the density of states): 59 s on 16 vCPUs (AMD EPYC).", "Together these used 2.2 vCPU-hours."]}}